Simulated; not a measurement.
{"formula": "Rh2Pt8Sb", "space_group": "C2/m", "property": "magnetic ground state among collinear orders", "method": {"name": "r²SCAN", "program": "dft", "known_error": "On metals with no moment on V to Ni or in an f shell in our tests, it told rightly whether a magnet has a net moment or is an antiferromagnet in 4 of 7, gave moments to 7 of 18 that have no magnetic order, and made weak magnets' moments several times too large. Its competing phases and elements may have used any of our builds. Put on one zero, their energies agreed within 0.13 meV per atom in nine of ten, but about one magnetic run in fifty ended in another state."}, "notes": ["The moments are spins alone, and a site's is that within a sphere whose radius is about 0.4 of its atom's shortest bond.", "A label such as Pt1 counts that element's sites, in the structure's order.", "The values with spin–orbit coupling rest on a further run, with no atom moved and the spins started along c. All the others leave it out.", "The magnetic orders were compared without spin–orbit coupling, which is strong on Rh, and can change which is lowest.", "r²SCAN can give a metal moments that are too large, or that the real one lacks, and can choose the wrong order."], "caution": "Some of these results are doubtful; see the notes after them.", "values": {"magnetic_order": "ferromagnetic", "kind_of_order_is_decided_in_this_method": true, "net_moment_μB_per_formula_unit": 3.33, "magnetisation_T": 0.23, "site_moments_μB": {"Rh": 0.88, "Pt1": 0.26, "Pt2": 0.2, "Pt3": 0.22, "Pt4": 0.16}, "spin_polarisation_at_fermi_level_percent": -9, "with_spin_orbit": {"sizes_of_spin_moments_μB": {"Rh": 0.67, "Pt": 0.14}, "net_spin_moment_μB_per_formula_unit": 2.4}, "without_it_on_the_same_k_points": {"sizes_of_spin_moments_μB": {"Rh": 0.89, "Pt": {"from": 0.16, "to": 0.27}}, "net_spin_moment_μB_per_formula_unit": 3.35}, "list_of_orders": [{"order": "parallel spins", "energy_meV_per_magnetic_atom": 0}, {"order": "spins opposed in none of the Rh–Rh pairs at 4.89 Å and all at 6.20 Å", "energy_meV_per_magnetic_atom": 8.7}, {"order": "spins opposed in all of the Rh–Rh pairs at 4.89 Å and none at 6.20 Å (0.7 μB on Rh)", "energy_meV_per_magnetic_atom": 17.4}, {"order": "spins opposed in all of the Rh–Rh pairs at 4.89 Å and all at 6.20 Å (0.5 μB on Rh)", "energy_meV_per_magnetic_atom": 24}]}, "structure": {"cell": {"a": 14.262, "b": 3.957, "c": 6.259, "beta": 105.09}, "sites": [["Rh", "4i", 0.2748, 0, 0.3675], ["Pt", "4i", 0.0944, 0, 0.4545], ["Pt", "4i", 0.1835, 0, 0.9147], ["Pt", "4i", 0.3604, 0, 0.8093], ["Pt", "4i", 0.4524, 0, 0.2743], ["Sb", "2a", 0, 0, 0]], "relaxed_in": "r²SCAN", "starting_structure": "a calculated one from the Alexandria database"}, "ground_state": {"method": "r²SCAN", "program": "dft", "energy_above_hull_meV_per_atom": 60}, "notes_on_the_results": {"notes": ["By their coarse meshes of k-points, the list's energies can be several meV off.", "The polarisation is averaged over about 0.1 eV, and is negative since it favours the minority spin.", "This is the lowest state found from 14 collinear starts. The list's distances and energies, per Rh, are from rougher runs with fewer k-points, on the structure relaxed from parallel spins. With the two compared states relaxed and with the full k-points, the best other state lies 9.2 meV per Rh higher. The list leaves out the state without moments, which lies at +29."]}}